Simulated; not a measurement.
{"material": "amorphous Be₂Tm₂O₅ on GaN", "family": "amorphous insulators on GaN and silicon carbide", "design": {"channel": "GaN", "host": "Tm", "guest": "Be", "share": 0.5, "nitrogen": 0}, "what": "one cell of amorphous Be₂Tm₂O₅", "formula": "Be26Tm26O65", "method": "Quenched from the melt with the learned potential PET-MAD, which also gave the vibrations, and relaxed with its cell in r²SCAN (our DFT code). The gap with vibrations is from one snapshot, so its difference from the gap at rest is noisy. A gap is at Γ. It passes over one filled level for every 20 anions, and up to as many empty ones that are spread over fewer than ten atoms. The optical permittivity is from r²SCAN in VASP.", "check_against_measurements": {"summary": "Barriers for holes were compared with 18 photoemission values from three groups, mostly of simple oxides on GaN. A change of insulator within one group's values was 0.63 eV off, against 1.03 eV for predicting no change, but among the metal oxides alone it was hardly better than predicting no change. Barriers for electrons failed the same check (1.6 eV off, no better than no change), and oxynitrides, the interface's own dipole and the other properties are unchecked.", "properties": {"barrier for holes": {"bar": "missed, with an error in a change of 0.63 eV, where 0.5 was allowed and predicting no change gives 1.03", "least_change_taken_as_resolved": "0.65 eV"}}, "failed": {"barrier for electrons": "an error in a change of 1.63 eV, against a bar of 0.50 and 1.60 for predicting no change"}}, "known_limit": "Against 12 measured cases on GaN and SiC, ten of this method's conduction edges were within about 0.8 eV, as often high as low. MgO's was about 3 eV too low, and that of an oxide of Al and Ti 1.5 eV too high. So a change in the barrier for electrons between insulators was no better than predicting none. Where our DFT code holds a lanthanide's 4f shell in the core, it uses pslibrary's PAW files with an added f projector. That projector was set by agreement with VASP, so a repeat in VASP isn't wholly independent.", "caveats": ["The learned potential treated Tm as Lu. DFT has Tm with its 4f shell in the core, so the edges leave out any 4f levels.", "By our own rule, a cell is partly crystallised if its cations' strongest Bragg peak is over half a perfect crystal's. Glassy ones have 0.15 to 0.4 of it, and some lie between.", "The hybrid's gaps of these glasses can miss those of real films by about 2 eV either way. Silica's is 9.9 eV against a measured 8.9 (Afanas'ev and Stesmans, 2000), and MgO's barriers on GaN are 2.3 eV for holes and 0.1 for electrons, against a measured 1.2 and 2.8 (Supardan and colleagues, 2019)."], "quench_ps": 14.7, "partly_crystallised": false, "density_g_cm3": 7.244, "optical_permittivity_zz": 3.482, "gap_ev": {"r2scan": 4.857, "hse06": 5.91, "dielectric_dependent_pbe0": 7.002, "dielectric_dependent_pbe0_with_vibrations": 6.696}, "cations": {"Be": {"anions_around": 3.692, "median_bond_angstrom": 1.616}, "Tm": {"anions_around": 7.038, "median_bond_angstrom": 2.262}}, "largest_force_left_ev_angstrom": 0.028, "structure_from_learned_potential": {"lattice_angstrom": [[10.914, 0.0, 0.0], [0.0, 10.914, 0.0], [0.0, 0.0, 10.914]], "sites_fractional": [["O", 0.9, 0.814, 0.5179], ["O", 0.742, 0.8387, 0.9258], ["O", 0.4542, 0.6464, 0.3324], ["Tm", 0.5186, 0.5989, 0.5133], ["Be", 0.0055, 0.033, 0.7711], ["O", 0.6722, 0.2328, 0.4124], ["O", 0.5694, 0.3429, 0.7751], ["Be", 0.8397, 0.4264, 0.6413], ["Tm", 0.7398, 0.0584, 0.7695], ["Be", 0.8735, 0.8283, 0.865], ["O", 0.5972, 0.4813, 0.163], ["Be", 0.6986, 0.3463, 0.847], ["Be", 0.2448, 0.7266, 0.5377], ["O", 0.4946, 0.4066, 0.4537], ["Be", 0.8001, 0.2942, 0.3448], ["O", 0.8348, 0.3922, 0.7787], ["Be", 0.7783, 0.134, 0.4693], ["Tm", 0.1761, 0.4913, 0.636], ["Be", 0.3129, 0.9177, 0.0326], ["Be", 0.1425, 0.054, 0.5167], ["O", 0.1163, 0.0003, 0.8622], ["O", 0.768, 0.2746, 0.2042], ["O", 0.1854, 0.8632, 0.0631], ["O", 0.5903, 0.6605, 0.6943], ["Be", 0.4327, 0.3376, 0.8434], ["Tm", 0.9885, 0.2243, 0.6039], ["O", 0.1094, 0.9821, 0.3847], ["O", 0.9345, 0.3586, 0.9894], ["O", 0.8974, 0.2081, 0.4125], ["O", 0.5958, 0.6715, 0.9651], ["O", 0.3815, 0.6764, 0.84], ["Be", 0.3086, 0.2902, 0.7102], ["O", 0.2056, 0.4454, 0.4396], ["Tm", 0.5299, 0.9952, 0.1343], ["Tm", 0.4951, 0.6988, 0.1361], ["O", 0.2901, 0.0194, 0.5456], ["Tm", 0.8313, 0.9168, 0.0984], ["Tm", 0.5871, 0.2903, 0.584], ["O", 0.0772, 0.5365, 0.0347], ["O", 0.7198, 0.4502, 0.5725], ["O", 0.1224, 0.5847, 0.7974], ["O", 0.8884, 0.704, 0.7729], ["O", 0.713, 0.6495, 0.454], ["O", 0.8957, 0.9375, 0.7716], ["Tm", 0.7405, 0.8248, 0.359], ["Be", 0.4055, 0.0917, 0.6082], ["Tm", 0.2878, 0.5552, 0.2865], ["O", 0.5334, 0.8242, 0.4737], ["O", 0.0908, 0.6257, 0.286], ["O", 0.6749, 0.4369, 0.9547], ["O", 0.4874, 0.1163, 0.3032], ["Tm", 0.5331, 0.8358, 0.8463], ["Tm", 0.1534, 0.1937, 0.8741], ["Be", 0.7298, 0.7049, 0.9825], ["Tm", 0.5359, 0.5416, 0.8325], ["O", 0.544, 0.2484, 0.0734], ["Tm", 0.2601, 0.5297, 0.9408], ["O", 0.9623, 0.1742, 0.8063], ["Tm", 0.7905, 0.4526, 0.1191], ["O", 0.3456, 0.4284, 0.7553], ["O", 0.6476, 0.9044, 0.6786], ["Be", 0.807, 0.1542, 0.1463], ["Be", 0.7534, 0.5148, 0.4507], ["O", 0.4406, 0.8544, 0.0174], ["Be", 0.638, 0.1601, 0.9876], ["O", 0.2763, 0.7881, 0.4124], ["O", 0.3651, 0.3735, 0.246], ["O", 0.3962, 0.9947, 0.7488], ["O", 0.3456, 0.0587, 0.0169], ["O", 0.7155, 0.0105, 0.4109], ["O", 0.0414, 0.355, 0.2192], ["O", 0.4325, 0.421, 0.9679], ["Tm", 0.3065, 0.9887, 0.3459], ["O", 0.6612, 0.836, 0.1801], ["Be", 0.5743, 0.9338, 0.5568], ["Be", 0.0591, 0.387, 0.0743], ["Be", 0.0954, 0.9125, 0.9671], ["Tm", 0.3059, 0.2825, 0.4164], ["O", 0.3844, 0.2356, 0.6009], ["O", 0.744, 0.2161, 0.8988], ["Be", 0.427, 0.7856, 0.3717], ["Tm", 0.7536, 0.7437, 0.6349], ["O", 0.5651, 0.0574, 0.9005], ["Be", 0.2953, 0.9414, 0.6683], ["O", 0.915, 0.8103, 0.2443], ["Be", 0.318, 0.6992, 0.7202], ["O", 0.8173, 0.4487, 0.3446], ["O", 0.1823, 0.3275, 0.0112], ["O", 0.7063, 0.0723, 0.0888], ["Be", 0.4197, 0.0811, 0.872], ["Tm", 0.9479, 0.5381, 0.8789], ["O", 0.3344, 0.626, 0.5967], ["Be", 0.8808, 0.2752, 0.8795], ["O", 0.533, 0.0716, 0.5429], ["O", 0.3557, 0.2145, 0.8419], ["Tm", 0.0349, 0.8094, 0.674], ["O", 0.3143, 0.6205, 0.1081], ["O", 0.1609, 0.2937, 0.7068], ["Tm", 0.561, 0.3235, 0.2723], ["O", 0.9283, 0.0826, 0.1494], ["Tm", 0.0513, 0.7101, 0.1116], ["O", 0.0569, 0.0253, 0.6304], ["Tm", 0.3381, 0.2456, 0.0987], ["O", 0.7778, 0.1652, 0.6145], ["Be", 0.5919, 0.0946, 0.4051], ["O", 0.4256, 0.8707, 0.2514], ["Tm", 0.0513, 0.7962, 0.3894], ["Be", 0.5594, 0.4007, 0.0403], ["O", 0.2455, 0.1549, 0.2539], ["O", 0.9693, 0.4281, 0.577], ["O", 0.8423, 0.6308, 0.0321], ["Tm", 0.0174, 0.4651, 0.3755], ["O", 0.973, 0.839, 0.9744], ["O", 0.1343, 0.1972, 0.4733], ["O", 0.1045, 0.6758, 0.5433], ["O", 0.2402, 0.814, 0.6757], ["Tm", 0.0479, 0.1566, 0.2855]]}, "structure_after_r2scan": {"lattice_angstrom": [[10.885, 0.013, 0.005], [0.013, 10.82, 0.059], [0.005, 0.059, 11.028]], "sites_fractional": [["O", 0.9046, 0.8073, 0.5192], ["O", 0.742, 0.8453, 0.9217], ["O", 0.4631, 0.6455, 0.3308], ["Tm", 0.5258, 0.5973, 0.5132], ["Be", 0.0087, 0.0234, 0.7633], ["O", 0.6718, 0.2312, 0.4135], ["O", 0.5668, 0.3473, 0.7756], ["Be", 0.8382, 0.4275, 0.642], ["Tm", 0.7475, 0.0562, 0.7756], ["Be", 0.8735, 0.8246, 0.8624], ["O", 0.5979, 0.4819, 0.1595], ["Be", 0.6969, 0.3478, 0.8469], ["Be", 0.2514, 0.7259, 0.537], ["O", 0.494, 0.404, 0.4548], ["Be", 0.7989, 0.2901, 0.3446], ["O", 0.8348, 0.3901, 0.7774], ["Be", 0.7766, 0.1333, 0.4754], ["Tm", 0.177, 0.4917, 0.6366], ["Be", 0.3108, 0.9197, 0.031], ["Be", 0.1426, 0.0566, 0.5152], ["O", 0.1195, 0.9894, 0.8537], ["O", 0.767, 0.2712, 0.2052], ["O", 0.1848, 0.8609, 0.0595], ["O", 0.5906, 0.6647, 0.692], ["Be", 0.4296, 0.3427, 0.8457], ["Tm", 0.9865, 0.2229, 0.6068], ["O", 0.1124, 0.9825, 0.3855], ["O", 0.9328, 0.3543, 0.9886], ["O", 0.8959, 0.2039, 0.4141], ["O", 0.5952, 0.6767, 0.9624], ["O", 0.3808, 0.6805, 0.8394], ["Be", 0.3043, 0.2917, 0.717], ["O", 0.2064, 0.4456, 0.4424], ["Tm", 0.5303, 0.9983, 0.1327], ["Tm", 0.4946, 0.6993, 0.1339], ["O", 0.2893, 0.0239, 0.545], ["Tm", 0.8337, 0.9139, 0.0958], ["Tm", 0.5855, 0.2862, 0.5874], ["O", 0.0755, 0.5357, 0.0296], ["O", 0.718, 0.4478, 0.5723], ["O", 0.1156, 0.5998, 0.7906], ["O", 0.8786, 0.6966, 0.7768], ["O", 0.7183, 0.6491, 0.4559], ["O", 0.8992, 0.9261, 0.762], ["Tm", 0.7399, 0.8217, 0.3583], ["Be", 0.4022, 0.0949, 0.6113], ["Tm", 0.2904, 0.5591, 0.2929], ["O", 0.5393, 0.8266, 0.4697], ["O", 0.0904, 0.6234, 0.2881], ["O", 0.6764, 0.4389, 0.9538], ["O", 0.4904, 0.1165, 0.3008], ["Tm", 0.5308, 0.8437, 0.845], ["Tm", 0.1515, 0.1863, 0.8775], ["Be", 0.729, 0.7084, 0.9798], ["Tm", 0.5376, 0.5457, 0.8323], ["O", 0.5432, 0.2482, 0.0729], ["Tm", 0.2592, 0.5347, 0.9405], ["O", 0.9573, 0.1638, 0.8089], ["Tm", 0.7916, 0.4519, 0.1203], ["O", 0.3381, 0.4327, 0.7614], ["O", 0.6448, 0.915, 0.6776], ["Be", 0.8083, 0.1535, 0.1433], ["Be", 0.7571, 0.5129, 0.4529], ["O", 0.4392, 0.8576, 0.0168], ["Be", 0.6361, 0.1612, 0.9863], ["O", 0.2826, 0.7844, 0.411], ["O", 0.3645, 0.3746, 0.2491], ["O", 0.3912, 0.0014, 0.7485], ["O", 0.3354, 0.0623, 0.0142], ["O", 0.7095, 0.0049, 0.4271], ["O", 0.0376, 0.3552, 0.2168], ["O", 0.4315, 0.4256, 0.9694], ["Tm", 0.3121, 0.9877, 0.3492], ["O", 0.663, 0.8371, 0.1787], ["Be", 0.586, 0.944, 0.5461], ["Be", 0.0578, 0.3839, 0.0722], ["Be", 0.0966, 0.9051, 0.9606], ["Tm", 0.3066, 0.2812, 0.4202], ["O", 0.3799, 0.2402, 0.6077], ["O", 0.7413, 0.2168, 0.8985], ["Be", 0.4343, 0.7844, 0.3695], ["Tm", 0.7542, 0.7552, 0.6372], ["O", 0.5608, 0.0581, 0.9028], ["Be", 0.2903, 0.9463, 0.6686], ["O", 0.9169, 0.8093, 0.2448], ["Be", 0.3257, 0.7005, 0.7164], ["O", 0.8146, 0.4455, 0.345], ["O", 0.1803, 0.3256, 0.0105], ["O", 0.7086, 0.0718, 0.0848], ["Be", 0.4162, 0.0853, 0.8718], ["Tm", 0.9434, 0.5362, 0.8796], ["O", 0.3407, 0.624, 0.5973], ["Be", 0.8792, 0.2717, 0.8796], ["O", 0.5269, 0.079, 0.5397], ["O", 0.3535, 0.2189, 0.8449], ["Tm", 0.043, 0.7844, 0.6851], ["O", 0.3091, 0.6214, 0.111], ["O", 0.1557, 0.2936, 0.7126], ["Tm", 0.561, 0.3259, 0.2738], ["O", 0.93, 0.081, 0.149], ["Tm", 0.0566, 0.7074, 0.1136], ["O", 0.0594, 0.0289, 0.6283], ["Tm", 0.3366, 0.249, 0.1005], ["O", 0.7757, 0.1651, 0.6179], ["Be", 0.5905, 0.0993, 0.4055], ["O", 0.4275, 0.8693, 0.2486], ["Tm", 0.0516, 0.7957, 0.3928], ["Be", 0.56, 0.4013, 0.0389], ["O", 0.2467, 0.1545, 0.2559], ["O", 0.9677, 0.4301, 0.5772], ["O", 0.8399, 0.6324, 0.0318], ["Tm", 0.0179, 0.4597, 0.3761], ["O", 0.9741, 0.8333, 0.97], ["O", 0.1305, 0.202, 0.4719], ["O", 0.1121, 0.672, 0.542], ["O", 0.2462, 0.8135, 0.6699], ["Tm", 0.0481, 0.1543, 0.2867]]}, "run_times": ["r²SCAN and HSE06 on the channel's crystal in our DFT code (4 atoms): 11 s on 16 vCPUs (Intel Xeon).", "melt, quench and vibrations of the glass with PET-MAD, 6 runs (117 atoms): 2,082 to 2,470 s each on 4 vCPUs (AMD EPYC).", "r²SCAN relaxation of the glass in our DFT code, 6 runs (117 atoms): 96 to 357 s each on 16 vCPUs (AMD EPYC, Intel Xeon).", "levels of the glass in our DFT code, once with HSE06 and twice with dielectric-dependent PBE0, 6 runs (117 atoms): 217 to 625 s each on 16 vCPUs (AMD EPYC, Intel Xeon).", "melt and quench of the insulator on the channel with PET-MAD, 10 runs (303 atoms): 866 to 1,833 s each on 16 vCPUs (AMD EPYC, Intel Xeon).", "r²SCAN relaxation of the stack in our DFT code, 10 runs (393 atoms): 395 to 1,281 s each on 16 vCPUs (AMD EPYC, Intel Xeon)."]}